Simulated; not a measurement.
{"formula": "K2AmTeO6", "space_group": "Fm-3m", "property": "electric field gradients and quadrupole couplings", "method": {"name": "r²SCAN", "program": "dft", "known_error": "In our tests on 74 crystals, none a known magnet or with a U, 83 quadrupole couplings lay typically 10% from the measured ones, but small ones can be far off, and in four salts with nearly degenerate d orbitals Fe's Mössbauer splittings were mostly 1.6 to 3 times too large."}, "notes": ["The gradients are for atoms at rest. Vzz is the tensor's principal value of largest size. A coupling is the size of eQVzz/h, for the isotope's tabulated quadrupole moment Q (Stone, IAEA, INDC(NDS)-0833, 2021).", "Spin–orbit coupling is left out, which can move the gradients at and beside Am and Te. In our tests it moved some heavy elements' by next to nothing, and Bi's in Bi₂Se₃ by over half.", "The remaining notes are on the crystal's structure and ground state.", "A partly filled 5f shell has several states in r²SCAN, and a calculation can end in one that is up to 0.1 eV per atom above the lowest, with another gap and another ranking of the magnetic orders. In our tests against measurement, r²SCAN bound trivalent americium too weakly, by about 0.8 eV for each Am atom, and tetravalent by 0.4. So it can make americium divalent where it really isn't.", "r²SCAN puts the filled 5f levels of americium too high and the empty ones too low, so the real gap may be much wider than r²SCAN's, as it was by 1.5 to 2 eV in our tests of three dioxides.", "The ground state leaves out spin–orbit coupling, which may narrow its gap.", "r²SCAN can choose the wrong magnetic order, or give one to a crystal that really has none."], "caution": "The crystal's structure or ground state is in some doubt; see the notes after the results.", "values": {"sites": {"K": {"Vzz_1e21_V_per_m2": 0.036, "asymmetry": 0.0, "isotope": "39K", "quadrupole_coupling_size_MHz": 0.053, "highest_NQR_line_MHz": 0.027}, "Am": {"Vzz_1e21_V_per_m2": null}, "Te": {"Vzz_1e21_V_per_m2": -4.67, "asymmetry": 0.0}, "O": {"Vzz_1e21_V_per_m2": 12.4, "asymmetry": 0.03, "Vzz_axis": "along ⟨100⟩ (towards a neighbouring Te)", "isotope": "17O", "quadrupole_coupling_size_MHz": 7.67, "highest_NQR_line_MHz": 2.3}}}, "structure": {"cell": {"a": 8.279}, "sites": [["K", "8c", 0.25, 0.25, 0.25], ["Am", "4a", 0, 0, 0], ["Te", "4b", 0.5, 0.5, 0.5], ["O", "24e", 0.2666, 0, 0]], "relaxed_in": "r²SCAN", "starting_structure": "a guess, made by putting other elements into another crystal's structure, with its cell estimated from like compounds, by learned potentials and a fit to DFT's volumes"}, "ground_state": {"method": "r²SCAN", "program": "dft", "energy_above_hull_meV_per_atom": null, "magnetic_order": "ferromagnetic"}, "notes_on_the_results": {"notes": ["In 10²¹ V/m², Vzz comes out as +2.17 (asymmetry 0.00) at Am. That isn't given as a value, since the f shell may be partly filled, and this calculation can't be relied on for which of its orbitals are filled.", "Among the atoms of O, Vzz lies along 3 different directions.", "By Löwdin's projections, O's p orbital along the axis of Vzz holds 1.45 electrons, and the two across it 1.80 each on average. These counts move charge from anions to cations, so they compare only between sites with like neighbours, and to about 0.03 electron. In our tests such counts followed large changes of a gradient, but not always those of about 10%.", "The gradients are those of the magnetic state, whose order, uneven filling of the orbitals or slight distortion can give a site a gradient or an asymmetry that the structure's symmetry forbids. Where it makes a site's atoms differ, the largest is given. Vzz runs from +11.6 to +12.4 at O. An NQR line leaves out the hyperfine field of that order, which would split it.", "The remaining notes are on the crystal's structure and ground state.", "The ground state's moments on americium are the spins alone, without the orbital moments that spin–orbit coupling brings. The real moments on americium, and their order, may be quite different, or they may vanish.", "An order of the f orbitals strains the crystal by up to 0.7% and shifts atoms by up to 0.02 Å, which is averaged out in the structure that is given.", "The f electrons can settle in several states here, and a plain start needn't reach the lowest. So after a first relaxation and search of the magnetic orders, the DFT code searched for it, on coarse settings and with no symmetry imposed. The r²SCAN structure and order were then found again, starting from that search's orbitals, which may have less symmetry than the structure that is given. A lower state may still exist, as in a larger cell. The crystal isn't compared with competing phases, since their orbitals weren't searched in that way. The ground state wasn't run with spin–orbit coupling, since such a run can't be started from chosen orbitals here."]}, "run_times": {"this_property": ["r²SCAN single point with electric field gradients (10 atoms, 8×8×8 k-mesh, spin-polarised): 63 s on 4 vCPUs (Intel Xeon).", "r²SCAN single point (10 atoms, 8×8×8 k-mesh, spin-polarised): 68 s on 4 vCPUs (Intel Xeon).", "Together these used 8.7 vCPU-minutes."]}}